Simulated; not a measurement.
{"formula": "TlSeO2F", "space_group": "P2_1/m", "property": "relaxed structure and formation energy", "method": {"name": "r²SCAN+rVV10", "program": "our DFT code", "known_error": "On layered crystals in our tests, it missed measured formation enthalpies by 0.08 eV per atom and volumes by 1.9% on average. Its competing phases and elements may have used any of our builds. Put on one zero, their energies agreed within 0.13 meV per atom in nine of ten, but about one magnetic run in fifty ended in another state."}, "notes": ["The values with spin–orbit coupling rest on a further run, with no atom moved. All the others leave it out. In our tests on six compounds, our DFT code and VASP differed by 0.01 eV per atom on average in the coupling's effect on the formation energy.", "The hull is built from a list of measured and predicted phases of these elements, in the same method. Most of those were relaxed by a learned potential and then loosely by DFT, which in a few left the potential's cell as it was.", "Without spin–orbit coupling, which lowers free atoms of Tl, Pb, Bi and Po, the cohesive energy is too high.", "Our list of phases has no other structure of this formula, so none was compared.", "The gap in r²SCAN+rVV10 is typically 20 to 30% too narrow, by our tests."], "values": {"formation_energy_eV_per_atom": -1.205, "energy_above_hull_meV_per_atom": 2, "cohesive_energy_eV_per_atom": 3.53, "band_gap_eV": 2.97, "gap_is_direct": false, "least_direct_gap_eV": 3.08, "density_g_per_cm3": 5.9, "volume_Å3_per_atom": 18.83, "magnetic_order": "none", "formation_energy_with_spin_orbit_eV_per_atom": -1.165, "band_gap_with_spin_orbit_eV": 2.94, "least_direct_gap_with_spin_orbit_eV": 3.06, "dimensions_of_bonding": 2, "is_polar": false, "nearest_neighbours_Å": {"Se–O": 1.65, "Se–F": 1.88, "Tl–O": 2.78}, "neighbours": {"Tl": "6 O (2 at 2.78, 2 at 2.93 and 2 at 2.97 Å)", "Se": "2 O at 1.65 Å (106° apart) and 1 F at 1.88 Å", "O": "1 Se at 1.65 Å and 3 Tl (1 at 2.78, 1 at 2.93 and 1 at 2.97 Å)", "F": "1 Se at 1.88 Å"}, "shortest_distances_of_other_pairs_Å": {"Tl–F": 3.03}, "lowest_mixture_of_other_formulas": [{"formula": "SeO2", "space_group": "P4_2/mbc", "share_of_atoms": 0.6, "formation_energy_eV_per_atom": -0.753, "structure_is_from": "the Materials Project"}, {"formula": "TlF", "space_group": "Pbcm", "share_of_atoms": 0.4, "formation_energy_eV_per_atom": -1.889, "structure_is_from": "the Materials Project"}], "energy_above_that_mixture_meV_per_atom": 2}, "structure": {"cell": {"a": 4.549, "b": 6.083, "c": 7.159, "beta": 108.07}, "sites": [["Tl", "2e", 0.1952, 0.25, 0.334], ["Se", "2e", 0.3826, 0.25, 0.8589], ["O", "4f", 0.302, 0.0331, 0.7141], ["F", "2e", 0.8127, 0.25, 0.9035]], "relaxed_in": "r²SCAN+rVV10", "before_relaxation": {"source": "a calculated one, made by putting other elements into a structure from the Materials Project or the Crystallography Open Database and relaxing it with the learned potential PET-OMat", "space_group": "P2_1/m", "cell": {"a": 4.647, "b": 6.38, "c": 7.809, "beta": 106.85}, "sites": [["Tl", "2e", 0.1723, 0.25, 0.3338], ["Se", "2e", 0.3956, 0.25, 0.8235], ["O", "4f", 0.3285, 0.0405, 0.6889], ["F", "2e", 0.8249, 0.25, 0.888]]}}, "notes_on_the_results": {"notes": ["DFT reaches this structure both by itself and after a learned potential has taken the relaxation's first steps. No distortion of lower symmetry was looked for, except any that an order of spins or orbitals brings, so the crystal may be unstable against one.", "Through its 6 O, Tl shares edges with 6 Tl and 1 Se, and corners with 4 Se. Through its 2 O and 1 F, Se shares an edge with 1 Tl, and corners with 4 Tl.", "The strongest bonds, judged by their lengths, form layers, and the shortest contact between those is Tl–F at 3.03 Å.", "The formation energy is relative to hcp Tl, trigonal Se, O₂ molecules and F₂ molecules.", "No moments survive from a start with parallel spins.", "The band gap is indirect, from a point near k = (0.5, 0.37, 0) to a point near k = (0.5, 0.37, −0.5). The least direct gap lies at a point near k = (0.5, 0.35, −0.02). Here k is in the reciprocal axes of the conventional cell."]}, "run_times": {"relaxation_and_ground_state": ["Our DFT code, r²SCAN+rVV10 single point, 3 runs (10 atoms): from 8 s (36 k-points) to 15 s (54 k-points, spin-polarised) on 4 vCPUs (AMD EPYC), summing to 38 s.", "Our DFT code, r²SCAN+rVV10 relaxation, 2 runs (10 atoms): 7 s (192 k-points, 2 steps) and 18 s (48 k-points, 12 steps) on 16 vCPUs (AMD EPYC).", "Our DFT code, r²SCAN+rVV10 relaxation, 2 runs (10 atoms, 36 k-points): 17 s (9 steps) and 20 s (10 steps) on 4 vCPUs (AMD EPYC).", "Our DFT code, r²SCAN+rVV10 single point with band energies (10 atoms, 60 k-points, bands at 122 k-points): 6 s on 16 vCPUs (AMD EPYC).", "Our DFT code, r²SCAN+rVV10 single point with band energies, 2 runs (10 atoms, 60 k-points): 10 s (bands at 54 k-points) and 13 s (bands at 47 k-points) on 4 vCPUs (AMD EPYC).", "Our DFT code, r²SCAN+rVV10+SOC single point with band energies (10 atoms, 36 k-points, bands at 16 k-points): 9 s on 16 vCPUs (AMD EPYC).", "Together these used 17 vCPU-minutes."]}}